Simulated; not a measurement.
{"material": "Ir(111) on MgO(001) (rock salt structure)", "family": "metal films on oxides and halides", "design": {"metal": "Ir(111)", "substrate": "MgO(001)"}, "interface": "Ir(111) on MgO(001) (rock salt structure)", "metal_structure": "fcc", "model": "A clean film on a clean face, at 0 K. It is strained to a common cell with at least six of its atoms to a layer, and never to a smaller one or a multiple of that, even where the two lattices match, so it usually meets the face at many different sites. The work of adhesion is the work to part them, or twice the metal's surface energy if that is less. The contact angle follows from it by the Young–Dupré equation.", "method": "r²SCAN+rVV10 with PAW at 450 eV, in the DFT code. The learned potential PET-MAD searched for the face's reconstruction and the film's placing, and DFT relaxed the lowest that it found, with the ceramic's lower half held and the film's outer layers rigid. There is no dipole correction. Each material's crystal and surface energy, and an insulator's band edges, were calculated once beforehand, and aren't among this design's timed runs.", "check_against_measurements": {"summary": "The work of adhesion was compared with published wetting, mostly read at second hand (Harding 1970, Ogino 1973, Li 1992, Gladkikh 2015, and others). Nearly all is of liquid drops, whose works were divided by 0.78, the median ratio of the liquids' measured tensions to the calculated surface energies. On 46 pairs, changes were 0.73 J/m² off, against 0.84 for predicting none, but changes of substrate alone were no better than predicting none, and Fe, Co and Ni on silica came out about 1 J/m² too low. So the least change is supported only for a change of metal. A single contact angle, fitted to all pairs, does better, at 0.60. Pairs that reacted in the laboratory were left out, though some are allowed here, such as Ti on MgO. The angle was not scored, and the height and the barrier are unchecked. Three pairs that were found later, on Y₂O₃ and BaTiO₃, were missed by 0.4 to 0.6 J/m², and leave those figures nearly as they are. Only 16 of the listed crystals were compared, so the rest are unchecked, as are films of Sb, Bi and compounds.", "properties": {"work of adhesion": {"bar": "missed, with an error in a change of 0.73 J/m² where at most 0.45 was allowed, and 73% of signs right where 80% were needed", "least_change_taken_as_resolved": "0.8 J/m²"}}, "failed": {"a work of adhesion's change between two substrates": "an error in a change of 0.68 J/m², against a bar of 0.45 and 0.60 for predicting no change"}}, "known_limit": "The work to part is the strained film's, while the metal's surface energy is the unstrained one. The contact angle, the cap on the work of adhesion and any interface energy therefore mix the two, and may be biased where the strain changes the film's area by over 5%, as it does in this cell. The size of that bias wasn't calculated.", "work_of_adhesion_J_per_m2": 0.87, "work_to_part_J_per_m2": 0.87, "work_to_part_before_sides_relax_J_per_m2": 1.3, "work_to_part_by_PET_MAD_J_per_m2": 0.7, "given_back_as_sides_relax_J_per_m2": {"film": 0.26, "ceramic": 0.17}, "contact_angle_degrees": 135, "metal_surface_energy_J_per_m2": 2.91, "ceramic_surface_energy_mean_of_both_faces_J_per_m2": 1.26, "first_layer_above_highest_ceramic_atom_angstrom": 2.62, "first_layer_to_nearest_ceramic_atom": {"Ir–O": {"least_angstrom": 2.14, "mean_angstrom": 3.1, "film_atoms": 15, "film_atoms_near_the_least": 2, "near_means_within_angstrom": 0.35}, "Ir–Mg": {"least_angstrom": 2.94, "mean_angstrom": 3.09, "film_atoms": 15, "film_atoms_near_the_least": 15, "near_means_within_angstrom": 0.35}}, "in_the_top_angstrom_of_a_cell_of_the_bare_face": "1 O and 1 Mg", "area_angstrom2": 88.0, "film_principal_strains": [-0.0214, -0.0583], "angle_as_laid_between_film_shortest_in_plane_bond_and_face_shortest_repeat_degrees": 4.4, "k_mesh": [3, 3, 1], "electron_barrier_with_HSE06_edges_eV": 4.2, "ceramic_HSE06_gap_on_its_mesh_eV": 6.61, "barrier_range_over_the_middle_atoms_eV": 0.43, "barrier_definition": "The bulk's HSE06 conduction edge, lined up on the electrostatic potential at the slab's middle atoms, less the slab's r²SCAN+rVV10 Fermi level. The range is the span of those atoms' line-ups. That span is between single sites of a thin, relaxed slab, and isn't the mean's error. In 173 test designs the innermost atoms alone moved the mean by at most about 0.25 eV.", "bulk_HSE06_and_r2SCAN_edges_seconds_on_16_CPUs": 3, "structure_relaxed_by_PET_MAD": {"cell_angstrom": [[2.966, 8.899, 0.0], [-8.899, 2.966, 0.0], [0.0, 0.0, 27.106]], "elements": ["O", "O", "O", "O", "O", "O", "O", "O", "O", "O", "Mg", "Mg", "Mg", "Mg", "Mg", "Mg", "Mg", "Mg", "Mg", "Mg", "O", "O", "O", "O", "O", "O", "O", "O", "O", "O", "Mg", "Mg", "Mg", "Mg", "Mg", "Mg", "Mg", "Mg", "Mg", "Mg", "O", "O", "O", "O", "O", "O", "O", "O", "O", "O", "Mg", "Mg", "Mg", "Mg", "Mg", "Mg", "Mg", "Mg", "Mg", "Mg", "O", "O", "O", "O", "O", "O", "O", "O", "O", "O", "Mg", "Mg", "Mg", "Mg", "Mg", "Mg", "Mg", "Mg", "Mg", "Mg", "Ir", "Ir", "Ir", "Ir", "Ir", "Ir", "Ir", "Ir", "Ir", "Ir", "Ir", "Ir", "Ir", "Ir", "Ir", "Ir", "Ir", "Ir", "Ir", "Ir", "Ir", "Ir", "Ir", "Ir", "Ir", "Ir", "Ir", "Ir", "Ir", "Ir", "Ir", "Ir", "Ir", "Ir", "Ir", "Ir", "Ir", "Ir", "Ir", "Ir", "Ir", "Ir", "Ir", "Ir", "Ir", "Ir", "Ir", "Ir", "Ir", "Ir", "Ir", "Ir", "Ir", "Ir", "Ir", "Ir", "Ir", "Ir", "Ir", "Ir"], "positions_angstrom": [[-4.45, 4.45, 5.5], [-4.45, 7.416, 5.5], [-4.45, 10.383, 5.5], [-1.483, 4.45, 5.5], [-1.483, 7.416, 5.5], [-4.45, 1.483, 5.5], [-7.416, 4.45, 5.5], [1.483, 4.45, 5.5], [1.483, 7.416, 5.5], [-1.483, 1.483, 5.5], [-5.933, 2.966, 5.54], [-5.933, 5.933, 5.54], [-5.933, 8.899, 5.54], [-2.966, 2.966, 5.54], [-2.966, 5.933, 5.54], [-2.966, 8.899, 5.54], [2.966, 8.899, 5.54], [0.0, 2.966, 5.54], [0.0, 5.933, 5.54], [0.0, 8.899, 5.54], [-5.933, 2.966, 7.622], [-5.933, 5.933, 7.622], [-5.933, 8.899, 7.622], [-2.966, 2.966, 7.622], [-2.966, 5.933, 7.622], [-2.966, 8.899, 7.622], [0.0, 0.0, 7.622], [0.0, 2.966, 7.622], [0.0, 5.933, 7.622], [0.0, 8.899, 7.622], [-4.45, 4.45, 7.622], [-4.45, 7.416, 7.622], [-4.45, 10.383, 7.622], [-1.483, 4.45, 7.622], [-1.483, 7.416, 7.622], [-4.45, 1.483, 7.622], [-7.416, 4.45, 7.622], [1.483, 4.45, 7.622], [1.483, 7.416, 7.622], [-1.483, 1.483, 7.622], [-4.447, 4.458, 9.7], [-4.462, 7.431, 9.724], [-4.478, 10.382, 9.743], [-1.479, 4.442, 9.705], [-1.476, 7.411, 9.702], [-4.449, 1.485, 9.699], [-7.427, 4.439, 9.725], [1.495, 4.461, 9.727], [1.51, 7.416, 9.752], [-1.47, 1.467, 9.729], [-5.919, 2.976, 9.726], [-5.929, 5.934, 9.739], [-5.936, 8.891, 9.721], [-2.966, 2.969, 9.732], [-2.962, 5.929, 9.731], [-2.954, 8.89, 9.727], [-0.001, 0.008, 9.725], [-0.002, 2.965, 9.74], [-0.008, 5.926, 9.737], [-0.006, 8.905, 9.737], [-5.917, 2.98, 11.758], [-5.924, 5.946, 11.796], [-5.949, 8.887, 11.934], [-2.967, 2.976, 11.788], [-2.959, 5.922, 11.789], [-2.958, 8.883, 11.762], [0.006, 0.008, 11.944], [-0.0, 2.952, 11.799], [-0.01, 5.925, 11.787], [-0.003, 8.911, 11.79], [-4.439, 4.436, 11.87], [-4.409, 7.364, 11.894], [-4.36, 10.38, 11.841], [-1.488, 4.46, 11.879], [-1.489, 7.417, 11.888], [-4.438, 1.483, 11.881], [-7.369, 4.485, 11.899], [1.445, 4.411, 11.904], [1.396, 7.422, 11.887], [-1.515, 1.532, 11.904], [1.126, 12.664, 14.946], [0.974, 10.045, 14.951], [3.81, 16.373, 14.925], [3.496, 13.828, 14.903], [-1.072, 14.04, 14.94], [-1.218, 11.442, 14.927], [-1.42, 8.878, 14.914], [1.288, 15.242, 14.934], [-3.241, 15.448, 14.915], [-3.442, 12.842, 14.924], [-3.555, 10.294, 14.592], [-0.906, 16.645, 14.953], [3.272, 11.222, 14.903], [-5.796, 11.681, 14.095], [-2.976, 17.947, 14.068], [1.947, 13.875, 17.174], [1.761, 11.294, 17.168], [1.581, 8.716, 17.211], [4.317, 15.066, 17.193], [-0.225, 15.275, 17.188], [-0.433, 12.69, 17.186], [-0.616, 10.116, 17.17], [2.125, 16.459, 17.156], [-2.405, 16.698, 17.178], [-2.591, 14.095, 17.162], [-2.819, 11.5, 17.154], [-0.084, 17.877, 17.172], [-4.77, 15.451, 17.13], [-4.975, 12.836, 17.15], [-5.32, 10.304, 16.421], [2.813, 15.116, 19.393], [2.616, 12.545, 19.393], [2.418, 9.974, 19.393], [2.22, 7.404, 19.393], [0.638, 16.501, 19.393], [0.44, 13.93, 19.393], [0.242, 11.359, 19.393], [0.045, 8.788, 19.393], [-1.537, 17.885, 19.393], [-1.735, 15.314, 19.393], [-1.933, 12.743, 19.393], [-2.131, 10.172, 19.393], [-3.911, 16.698, 19.393], [-4.108, 14.128, 19.393], [-4.306, 11.556, 19.393], [1.1, 12.611, 21.606], [0.902, 10.04, 21.606], [3.67, 16.369, 21.606], [3.473, 13.798, 21.606], [-1.076, 13.996, 21.606], [-1.274, 11.425, 21.606], [-1.472, 8.854, 21.606], [1.297, 15.182, 21.606], [-3.251, 15.38, 21.606], [-3.449, 12.809, 21.606], [-3.647, 10.238, 21.606], [-0.878, 16.566, 21.606], [3.275, 11.227, 21.606], [-5.822, 11.622, 21.606], [-3.054, 17.951, 21.606]]}, "structure_relaxed_by_DFT": {"cell_angstrom": [[2.966, 8.899, 0.0], [-8.899, 2.966, 0.0], [0.0, 0.0, 27.106]], "elements": ["O", "O", "O", "O", "O", "O", "O", "O", "O", "O", "Mg", "Mg", "Mg", "Mg", "Mg", "Mg", "Mg", "Mg", "Mg", "Mg", "O", "O", "O", "O", "O", "O", "O", "O", "O", "O", "Mg", "Mg", "Mg", "Mg", "Mg", "Mg", "Mg", "Mg", "Mg", "Mg", "O", "O", "O", "O", "O", "O", "O", "O", "O", "O", "Mg", "Mg", "Mg", "Mg", "Mg", "Mg", "Mg", "Mg", "Mg", "Mg", "O", "O", "O", "O", "O", "O", "O", "O", "O", "O", "Mg", "Mg", "Mg", "Mg", "Mg", "Mg", "Mg", "Mg", "Mg", "Mg", "Ir", "Ir", "Ir", "Ir", "Ir", "Ir", "Ir", "Ir", "Ir", "Ir", "Ir", "Ir", "Ir", "Ir", "Ir", "Ir", "Ir", "Ir", "Ir", "Ir", "Ir", "Ir", "Ir", "Ir", "Ir", "Ir", "Ir", "Ir", "Ir", "Ir", "Ir", "Ir", "Ir", "Ir", "Ir", "Ir", "Ir", "Ir", "Ir", "Ir", "Ir", "Ir", "Ir", "Ir", "Ir", "Ir", "Ir", "Ir", "Ir", "Ir", "Ir", "Ir", "Ir", "Ir", "Ir", "Ir", "Ir", "Ir", "Ir", "Ir"], "positions_angstrom": [[-4.45, 4.45, 5.5], [-4.45, 7.416, 5.5], [-4.45, 10.383, 5.5], [-1.483, 4.45, 5.5], [-1.483, 7.416, 5.5], [-4.45, 1.483, 5.5], [-7.416, 4.45, 5.5], [1.483, 4.45, 5.5], [1.483, 7.416, 5.5], [-1.483, 1.483, 5.5], [-5.933, 2.966, 5.54], [-5.933, 5.933, 5.54], [-5.933, 8.899, 5.54], [-2.966, 2.966, 5.54], [-2.966, 5.933, 5.54], [-2.966, 8.899, 5.54], [2.966, 8.899, 5.54], [0.0, 2.966, 5.54], [0.0, 5.933, 5.54], [0.0, 8.899, 5.54], [-5.933, 2.966, 7.622], [-5.933, 5.933, 7.622], [-5.933, 8.899, 7.622], [-2.966, 2.966, 7.622], [-2.966, 5.933, 7.622], [-2.966, 8.899, 7.622], [0.0, 0.0, 7.622], [0.0, 2.966, 7.622], [0.0, 5.933, 7.622], [0.0, 8.899, 7.622], [-4.45, 4.45, 7.622], [-4.45, 7.416, 7.622], [-4.45, 10.383, 7.622], [-1.483, 4.45, 7.622], [-1.483, 7.416, 7.622], [-4.45, 1.483, 7.622], [-7.416, 4.45, 7.622], [1.483, 4.45, 7.622], [1.483, 7.416, 7.622], [-1.483, 1.483, 7.622], [-4.458, 4.462, 9.709], [-4.472, 7.441, 9.738], [-4.49, 10.385, 9.762], [-1.477, 4.437, 9.71], [-1.479, 7.412, 9.707], [-4.457, 1.486, 9.706], [-7.435, 4.436, 9.741], [1.498, 4.462, 9.742], [1.52, 7.412, 9.766], [-1.463, 1.457, 9.738], [-5.925, 2.976, 9.719], [-5.93, 5.938, 9.727], [-5.936, 8.895, 9.69], [-2.97, 2.97, 9.716], [-2.964, 5.928, 9.716], [-2.96, 8.894, 9.718], [-0.002, 0.003, 9.69], [-0.006, 2.96, 9.727], [-0.009, 5.924, 9.722], [-0.008, 8.903, 9.721], [-5.936, 2.987, 11.778], [-5.936, 5.963, 11.818], [-5.952, 8.908, 12.056], [-2.974, 2.971, 11.776], [-2.963, 5.926, 11.776], [-2.971, 8.895, 11.773], [0.006, -0.02, 12.066], [-0.001, 2.932, 11.817], [-0.003, 5.913, 11.783], [-0.003, 8.903, 11.775], [-4.44, 4.437, 11.84], [-4.41, 7.367, 11.861], [-4.368, 10.383, 11.848], [-1.497, 4.46, 11.842], [-1.495, 7.417, 11.838], [-4.442, 1.481, 11.837], [-7.376, 4.484, 11.864], [1.436, 4.411, 11.864], [1.39, 7.418, 11.868], [-1.527, 1.527, 11.867], [1.121, 12.656, 14.79], [0.949, 10.062, 14.808], [3.737, 16.389, 14.788], [3.496, 13.833, 14.755], [-1.055, 14.022, 14.785], [-1.23, 11.441, 14.761], [-1.424, 8.878, 14.76], [1.308, 15.225, 14.775], [-3.228, 15.423, 14.746], [-3.415, 12.844, 14.752], [-3.602, 10.275, 14.686], [-0.867, 16.602, 14.804], [3.274, 11.249, 14.735], [-5.791, 11.66, 14.215], [-2.986, 17.978, 14.186], [1.966, 13.869, 17.006], [1.773, 11.293, 17.007], [1.572, 8.727, 17.035], [4.337, 15.07, 17.017], [-0.21, 15.27, 17.015], [-0.413, 12.69, 17.017], [-0.612, 10.115, 16.996], [2.154, 16.445, 16.988], [-2.393, 16.658, 16.998], [-2.587, 14.071, 16.976], [-2.801, 11.495, 17.0], [-0.04, 17.854, 17.012], [-4.754, 15.461, 16.939], [-4.962, 12.871, 16.96], [-5.236, 10.312, 16.626], [2.826, 15.117, 19.234], [2.628, 12.546, 19.234], [2.43, 9.975, 19.234], [2.232, 7.404, 19.234], [0.65, 16.501, 19.234], [0.452, 13.93, 19.234], [0.255, 11.359, 19.234], [0.057, 8.788, 19.234], [-1.525, 17.886, 19.234], [-1.723, 15.315, 19.234], [-1.921, 12.744, 19.234], [-2.118, 10.173, 19.234], [-3.898, 16.699, 19.234], [-4.096, 14.128, 19.234], [-4.294, 11.557, 19.234], [1.112, 12.612, 21.448], [0.914, 10.041, 21.448], [3.683, 16.369, 21.448], [3.485, 13.798, 21.448], [-1.064, 13.996, 21.448], [-1.261, 11.425, 21.448], [-1.459, 8.854, 21.448], [1.31, 15.183, 21.448], [-3.239, 15.38, 21.448], [-3.437, 12.81, 21.448], [-3.635, 10.239, 21.448], [-0.866, 16.567, 21.448], [3.287, 11.228, 21.448], [-5.81, 11.623, 21.448], [-3.041, 17.952, 21.448]]}, "notes_on_the_results": {"warnings": ["The ceramic's top, from which the height is taken, is at its highest O, and 0.22 Å above the bare face's. Of the atoms in its outer 1 Å, 2 of 10 O have risen by 0.21 to 0.22 Å. The rest have kept their heights within 0.1 Å."]}, "run_times": ["search of a film's placings with PET-MAD (140 atoms): 127 s on 16 vCPUs (AMD EPYC).", "r²SCAN+rVV10 relaxation of a slab, 5 runs (60 to 140 atoms): 42 to 491 s each on 16 vCPUs (AMD EPYC, Intel Xeon).", "r²SCAN+rVV10 levels of a slab (140 atoms): 97 s on 16 vCPUs (AMD EPYC)."]}